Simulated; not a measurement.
{"formula": "Tm", "space_group": "R-3m", "property": "orbital make-up of the electronic states", "method": {"name": "r²SCAN, with Löwdin's projections of the states", "program": "our DFT code", "known_error": "In our tests on 61 crystals, our DFT code and VASP agreed within 0.05 eV on a centre and 1 point on a share nine times in ten, but another choice of orbitals often changes a share by 10 to 60% of itself, and typically moves a centre by 0.1 eV, or by 0.3 for an early metal's d and 0.7 for a metal's p."}, "notes": ["Our DFT code projects the states on free atoms' orbitals, made orthogonal by Löwdin's method, and our own script averages over energy, so counts and shares are approximate.", "A shell's centre is the mean energy of the middle 80% of its filled states, over all its element's atoms, and its marks are the means around their 10% and 90% points. Its count includes its share of the bonds, so a formally empty shell has one too.", "Energies are from the Fermi level, and states are counted down to −17 eV. A shell may have gaps between its marks, so its centre is a mean and needn't be a level. Weight in a distant band can pull a mark far out, and the centre too.", "Densities of states are of both spins, and are converged to about 5%, except beside narrow peaks and in dips. Those at the Fermi level are averaged over about 0.1 eV, so beside a steep edge they take in its tail.", "The rest of the states lies in shells that aren't named, such as most elements' outer s, or in no orbital, as between the atoms. Most metals' empty p shells aren't projected on, so their neighbours' counts and shares take in part of that weight.", "The d shell of Tm is wide enough to take in part of the neighbours' states, so its weight in the filled states and at the Fermi level can be too high.", "The remaining notes are on the crystal's structure and ground state.", "A real form can lie above another if it is made at high pressure or temperature. DFT can also misrank two forms, as r²SCAN puts rutile above anatase, and hcp Co above bcc.", "Tm is calculated as trivalent, with its 4f electrons held in the core, so their moment and levels are left out. Its PAW file is pslibrary's, regenerated with an added f projector that was set by agreement with VASP.", "r²SCAN can give a metal moments that are too large, or that the real one lacks, and can choose the wrong order."], "values": {"filled_shells": {"Tm 5d": {"electrons_per_atom": 2.0, "centre_eV": -1.13, "lower_mark_eV": -2.5, "upper_mark_eV": -0.3}}, "states_at_the_fermi_level_per_eV_per_atom": 0.69, "mean_states_per_eV_per_atom_in_ranges_from_the_fermi_level": {"−1.5 to 0 eV": 1.03, "−0.3 to 0 eV": 0.85, "0 to 0.3 eV": 0.71, "0 to 1.5 eV": 1.33}, "shares_at_the_fermi_level_percent": {"Tm 5d": 89, "the rest": 11}, "states_at_the_fermi_level_per_eV_per_atom_of_its_element": {"Tm 5d": 0.62}}, "structure": {"cell": {"a": 3.521, "c": 25.39}, "sites": [["Tm", "3a", 0, 0, 0], ["Tm", "6c", 0, 0, 0.2222]], "relaxed_in": "r²SCAN", "starting_structure": "a calculated one from the Materials Project"}, "ground_state": {"method": "r²SCAN", "program": "our DFT code", "energy_above_hull_meV_per_atom": 6, "magnetic_order_without_4f_moments": "antiferromagnetic"}, "notes_on_the_results": {"notes": ["Within 1.5 eV of the Fermi level the density of states, per eV and atom and averaged over about 0.1 eV, is highest (1.97) at +0.40 eV. Within 1.5 eV of the Fermi level it is lowest (0.68) at +0.10 eV.", "The remaining notes are on the crystal's structure and ground state.", "The crystal lies 6 meV per atom above another structure of this formula, a measured one (COD 1540058) in space group P6_3/mmc."]}, "run_times": {"this_property": ["Our DFT code, r²SCAN single point with density of states (3 atoms, 12×12×12 k-mesh, 22×22×22 k-mesh for the density of states, spin-polarised): 64 s on 16 vCPUs (AMD EPYC)."]}}